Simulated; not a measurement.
{"formula": "LiH", "space_group": "Fm-3m", "property": "point defect", "of": {"defect": "interstitial Li"}, "method": {"name": "DD-RSH-CAM supercell at one k-point, with the atoms held where r²SCAN left them after a search in PBEsol, and corrected for its size", "program": "VASP 6.6.1, with our DFT code for the band gap and the permittivities, and pydefect 0.10.1 for the correction"}, "notes": ["Charges from +1 to −1 were calculated, in a supercell of 96 atoms whose images lie 9.8 Å apart. There, at one mean-value k-point, away from Γ, VASP relaxed four defect structures with PBEsol, and then, with r²SCAN, the best at each charge that the defect held. A relaxation stops, often at its first step in the second functional, once it is predicted to gain under 4 meV more in the first or 8 meV in the second, and that gain is counted. One that runs out of steps may have up to 50 meV left. The size correction (after Kumagai and Oba) uses a static permittivity of 13.4.", "Only the nearest neighbours are listed, so longer bonds may be left out.", "A shallow level's depth isn't the hybrid's own, since the model takes its mass and permittivity from the study in r²SCAN.", "The remaining notes are on the crystal's structure and ground state.", "The gap in r²SCAN is typically 20 to 30% too narrow, by our tests."], "caution": "Some of these results are doubtful; see the notes after them.", "structure": {"cell": {"a": 4.005}, "sites": [["Li", "4a", 0, 0, 0], ["H", "4b", 0.5, 0.5, 0.5]], "relaxed_in": "r²SCAN", "starting_structure": "a measured one, of the deuterated compound, from the Crystallography Open Database"}, "values": {"host_band_gap_eV": 5.09, "stable_charges": [1, 0], "transition_levels": [{"charges": "+1/0", "above_valence_band_eV": 5.07, "below_conduction_band_eV": 0.02, "kind": "shallow donor"}]}, "ground_state": {"method": "r²SCAN", "program": "our DFT code", "energy_above_hull_meV_per_atom": 0, "magnetic_order": "none"}, "notes_on_the_results": {"notes": ["VASP then ran DD-RSH-CAM on two of the defect's structures and on the perfect cell, with the atoms held. Those are the states that were stable in r²SCAN or might become so, and the hybrid hasn't tested any other charge. The valence-band top is the perfect cell's highest level, moved by r²SCAN's step from its k-point to the true top, and the gap of 5.1 eV is DD-RSH-CAM's by our DFT code. DD-RSH-CAM's share of exact exchange falls from 100% at short range to 26% at long range, which is the inverse of the crystal's electronic permittivity, and is half way between at 0.4 Å.", "As the Fermi level rises through the gap, the defect's charge goes from +1 to 0. (+1/0) is shallow: no deeper state of its electron was found, and a hydrogen-like model with a calculated band mass of 0.32 free-electron masses binds it by roughly 0.024 eV. No negative state was found to be stable in the gap.", "Counting from the valence-band top, the study from r²SCAN's energies, in HSE06's gap of 4.0 eV, has (+1/0) shallow, about 0.024 eV from the conduction-band bottom by a hydrogen-like model.", "At a charge of +1, it has 4 H at 1.71 Å.", "In DD-RSH-CAM some of the charge is in a band at a charge of 0, so that state is left out.", "These further numbers aren't settled. A state at a charge of 0 isn't counted, since some of the charge is in a band. If it is counted, then by DD-RSH-CAM's own states, at +1 and 0, (+1/0) lies 0.48 eV below the conduction-band bottom. The energy of so spread an electron depends on the cell. At its one k-point, the perfect crystal's lowest empty level lies 0.22 eV above the conduction-band bottom, and the electron gains up to 0.50 eV by exchange with itself.", "The remaining notes are on the crystal's structure and ground state.", "Its volume ends 5% smaller than in the measured structure from which it began, which is beyond the usual error."], "on_the_method": {"known_error": "This sort of defect wasn't checked systematically, but donors' levels deeper than 0.1 eV were 0.4 eV from measured ones on average, and anion vacancies' 0.2 eV."}}, "run_times": {"this_property": ["Our DFT code, r²SCAN DFPT permittivity and Born charges with their ground state (2 atoms, 8×8×8 k-mesh, 12×12×12 k-mesh for the density and further k-points of its own for the field's response): 8 s on 4 vCPUs (AMD EPYC).", "Our DFT code, RPA@r²SCAN dielectric matrix at one q-point with its ground state (2 atoms, 3×3×3 k-mesh, 144 empty bands, 150 eV screening cutoff): 1 s on 4 vCPUs (AMD EPYC).", "Our DFT code, DD-RSH-CAM single point (2 atoms, 7×7×7 k-mesh): 3 s on 16 vCPUs (Intel Xeon).", "Our DFT code, DD-RSH-CAM's screened stand-in single point with band energies (2 atoms, 7×7×7 k-mesh, bands at 1 k-point): 4 s on 16 vCPUs (Intel Xeon).", "Our DFT code, r²SCAN single point (2 atoms, 8×8×8 k-mesh): 3 s on 4 vCPUs (Intel Xeon).", "Our DFT code, HSE06 single point with band energies (2 atoms, 7×7×7 k-mesh, bands at 1 k-point): 3 s on 16 vCPUs (Intel Xeon).", "Our DFT code, r²SCAN single point with band energies (2 atoms, 10×10×10 k-mesh, bands at 4 k-points): 3 s on 4 vCPUs (Intel Xeon).", "Our DFT code, r²SCAN DFPT Γ-point phonons, permittivity and Born charges with their ground state (2 atoms, 8×8×8 k-mesh, 12×12×12 k-mesh for the density and further k-points of its own for the field's response): 8 s on 4 vCPUs (Intel Xeon).", "pydefect, finite-size charge corrections, 5 runs: 2 to 3 s each on 4 vCPUs, summing to 12 s.", "Its runs, timed or not, include those on the perfect crystal, and the semilocal search for the defect's structures."]}}